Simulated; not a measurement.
{"guest": "S", "face": "Mo(110)", "about": "S in place of Mo, from the face inwards. That bears on whether it gathers at the face of a growing film of Mo, or is buried in it. The face was cut from the crystal with a = 3.15 Å.", "method": "Plane-wave PAW DFT in VASP 6.6.1, with its usual datasets at 450 eV. rev-vdW-DF2 made the structures, from the proposals of the learned potential PET-MAD. RPBE, BEEF-vdW and r²SCAN+rVV10 are single points on those, with all lengths scaled to each one's own lattice. The face is an ideal one, in a small cell with no other defect, and energies are electronic unless they say otherwise. The slab is Mo48, 11.1 Å thick with its lowest 16 atoms held, in a cell of 0.56 nm² by 24.6 Å. Its k-mesh is 3×3 for structures and 5×5 for energies, which are extrapolated from a Gaussian smearing of 0.2 eV, and have a dipole correction. The slab's runs have no spin, and each state was tested for a magnet from one start in rev-vdW-DF2. Against rev-vdW-DF2's, lengths are +0.9% in RPBE, +0.6% in BEEF-vdW, +0.0% in r²SCAN+rVV10. The guest is counted from H2S less H2, in the gas, and the atom that it replaces from solid Mo.", "search": "One Mo atom was replaced in each of 3 of its planes. At each site, PET-MAD relaxed 32 starts up to 1.5 Å off the site, and DFT the lowest one or two that stayed within 2.4 Å of it and left the other atoms on theirs. Any structure in which whole planes of the film had slid was set aside, even if lower, since these values are for the unfaulted film. The guest may be lower between the atoms, on top of the face, or where a neighbour has filled the site, none of which is sought here, and nor is any barrier.", "known_errors": ["Our check against measurements, mostly quoted ones, had only lone atoms in pure metals, with no halogen and only two on a lattice site. It added the interstitials' zero-point energies. For the deepest H's energy against the enthalpy of solution in the bulk, in 14 cases (H), rev-vdW-DF2 was off by a mean 0.11 eV (24% of their mean size), and by 21% in the changes between them, which met our mark. The first figure is 42% in RPBE, 52% in BEEF-vdW and 23% in r²SCAN+rVV10. For the face's state against the deepest, beside the enthalpy of segregation, in 15 cases (C, S, Si and H), rev-vdW-DF2 was off by a mean 0.29 eV (23% of their mean size), and by 56% in the changes between them, which missed our mark. The first figure is 25% in RPBE, 25% in BEEF-vdW and 30% in r²SCAN+rVV10. Those on a lattice site were off by 0.70 eV (50%) and 0.75 eV (79%), against measurements that we had marked beforehand as weak.", "In random samples, the differences between a case's states and tops moved by a mean 0.01 eV (1% of their mean size) and at most 0.10 eV, in 174 cases, with two more k-points each way in rev-vdW-DF2. Lone atoms' formation energies then moved by a mean 0.01 eV (1% of their mean size) and at most 0.14 eV, in 171 cases. The Bader charges' grid wasn't tested.", "Our DFT code, a second code with its own datasets, differed on the energies between states and tops by a mean 0.02 eV (1% of their mean size) and at most 0.14 eV, in 122 cases, and in r²SCAN+rVV10 by a mean 0.02 eV (1% of their mean size) and at most 0.15 eV, in 122 cases. It didn't repeat the formation energies.", "On lattice sites, a larger slab moved those differences in rev-vdW-DF2 by a mean 0.11 eV (13% of their mean size) and at most 0.53 eV, in 18 cases, and the formation energies by a mean 0.09 eV (5% of their mean size) and at most 0.59 eV, in 20 cases.", "Between the atoms, a larger slab moved those differences in rev-vdW-DF2 by a mean 0.08 eV (4% of their mean size) and at most 0.37 eV, in 9 cases, and the formation energies by a mean 0.05 eV (4% of their mean size) and at most 0.20 eV, in 9 cases.", "With three times the starts, on the same potential, 1 of 119 states and 1 of 15 tops were new or over 0.05 eV lower."], "sites": [{"site_under_the_outermost_atoms_Å": 0.0, "the_guest_lies": "beside or over the vacancy, rather than in it", "formation_energy_eV": {"rev-vdW-DF2": -1.76, "RPBE": -1.21, "BEEF-vdW": -1.55, "r²SCAN+rVV10": -1.74, "range": "0.55 eV, 35% of their mean size", "signs": "agree"}, "energy_over_that_at_4.4_Å_eV": {"rev-vdW-DF2": -2.68, "RPBE": -2.85, "BEEF-vdW": -2.86, "r²SCAN+rVV10": -3.09, "range": "0.41 eV, 14% of their mean size", "signs": "agree"}, "in_rev-vdW-DF2": {"move_off_the_site_Å": 1.12, "height_over_the_clean_face's_outermost_atoms_Å": 0.59, "nearest_neighbours_Å": {"Mo": [2.46, 2.46, 2.46, 2.74]}, "bader_charge_e": -0.9, "largest_move_of_a_film_atom_Å": 0.19, "it_and_its_neighbours_Å": "S 0.00 0.00 0.59; Mo 0.83 2.23 -0.02; Mo -1.82 -1.53 -0.02; Mo -1.95 1.38 0.02; Mo -0.49 0.34 -2.08"}}, {"site_under_the_outermost_atoms_Å": 2.1, "the_guest_lies": "in the site", "formation_energy_eV": {"rev-vdW-DF2": 1.09, "RPBE": 1.8, "BEEF-vdW": 1.46, "r²SCAN+rVV10": 1.49, "range": "0.71 eV, 49% of their mean size", "signs": "agree"}, "energy_over_that_at_4.4_Å_eV": {"rev-vdW-DF2": 0.17, "RPBE": 0.15, "BEEF-vdW": 0.15, "r²SCAN+rVV10": 0.14, "range": "0.03 eV, 20% of their mean size", "signs": "agree"}, "in_rev-vdW-DF2": {"move_off_the_site_Å": 0.35, "height_over_the_clean_face's_outermost_atoms_Å": -1.99, "nearest_neighbours_Å": {"Mo": [2.38, 2.53, 2.56, 2.56, 2.64, 2.9, 2.9]}, "bader_charge_e": -0.91, "largest_move_of_a_film_atom_Å": 0.23, "it_and_its_neighbours_Å": "S 0.00 0.00 -1.99; Mo 1.13 -0.80 -0.06; Mo -1.46 1.03 -0.20; Mo -0.23 -2.54 -2.13; Mo 2.32 1.07 -2.13; Mo 1.01 -0.71 -4.32; Mo -2.79 -0.76 -2.16; Mo -0.21 2.89 -2.16"}}, {"site_under_the_outermost_atoms_Å": 4.4, "the_guest_lies": "in the site", "formation_energy_eV": {"rev-vdW-DF2": 0.92, "RPBE": 1.65, "BEEF-vdW": 1.3, "r²SCAN+rVV10": 1.35, "range": "0.73 eV, 56% of their mean size", "signs": "agree"}, "in_rev-vdW-DF2": {"move_off_the_site_Å": 0.31, "height_over_the_clean_face's_outermost_atoms_Å": -4.68, "nearest_neighbours_Å": {"Mo": [2.47, 2.47, 2.69, 2.7, 2.7, 2.7, 2.99, 2.99, 2.99, 3.0]}, "bader_charge_e": -0.92, "largest_move_of_a_film_atom_Å": 0.08, "it_and_its_neighbours_Å": "S 0.00 0.00 -4.68; Mo -1.28 0.90 -6.59; Mo 1.28 -0.91 -6.59; Mo 0.01 2.68 -4.38; Mo -2.52 -0.90 -4.38; Mo 2.53 0.90 -4.38; Mo 0.00 -2.68 -4.38; Mo 1.31 1.85 -6.62; Mo -1.31 -1.86 -6.62; Mo -1.30 0.92 -2.15; Mo 1.30 -0.92 -2.15"}}], "run_times": ["rev-vdW-DF2 single points on a crystal at several volumes in VASP (1 atoms): 353 s on 16 vCPUs (AMD EPYC).", "RPBE single points on a crystal at several volumes in VASP (1 atoms): 25 s on 16 vCPUs (AMD EPYC).", "BEEF-vdW single points on a crystal at several volumes in VASP (1 atoms): 420 s on 16 vCPUs (AMD EPYC).", "r²SCAN+rVV10 single points on a crystal at several volumes in VASP (1 atoms): 94 s on 16 vCPUs (AMD EPYC).", "a search with the learned potential PET-MAD, 4 runs (48 atoms): 31 to 44 s each on 16 vCPUs (AMD EPYC, Intel Xeon).", "rev-vdW-DF2 relaxation of a slab in VASP, with the learned potential PET-MAD choosing the steps, 7 runs (48 atoms): 870 to 2,104 s each on 16 vCPUs (AMD EPYC, Intel Xeon).", "rev-vdW-DF2 single point on a slab in VASP, with Bader's charges by critic2, 4 runs (48 atoms): 626 to 1,112 s each on 16 vCPUs (AMD EPYC, Intel Xeon).", "RPBE, BEEF-vdW and r²SCAN+rVV10 single points on a slab in VASP, 4 runs (48 atoms): 3,790 to 5,175 s each on 16 vCPUs (AMD EPYC, Intel Xeon).", "rev-vdW-DF2 test for spin in VASP, 4 runs (48 atoms): 1,445 to 2,292 s each on 16 vCPUs (AMD EPYC, Intel Xeon).", "rev-vdW-DF2 relaxation of a molecule, and its single points in four functionals, in VASP, 2 runs (2 to 3 atoms): 132 to 206 s each on 16 vCPUs (AMD EPYC)."]}